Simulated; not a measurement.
{"reaction": "[BiF₂(H₂O)₅]⁺ + F⁻ ⇌ [BiF₃(H₂O)₄] + H₂O", "what": "Binding of F⁻, to give Bi(III) with 3 × fluoride, at a net charge of 0", "ligand": {"name": "fluoride", "as_a_neutral_molecule": "HF", "SMILES_without_its_movable_protons,_and_with_its_donors_numbered": "[F-:1]"}, "about": "An equilibrium in water at 25 °C and infinite dilution, of the sort that decides what wet etches, cleans and polishes dissolve and keep in solution. A complex here has one central atom, and is given in its lowest form found, with whatever number of bound waters that has. Ions and ligands are crossed to fill series, so many of these species would really precipitate, polymerise or react further, or form too slowly to be seen, and none of that is considered.", "series": ["Binding of F⁻, to give M(III) with 3 × fluoride, at a net charge of 0", "Binding of L, with a charge of −1, to give Bi(III) with 3 × L, at a net charge of 0", "Binding of F⁻, to give Bi(III) with n × fluoride, at a net charge of +3 − n"], "method": {"solvent": "There are two models of the water, both inside a continuum. The fuller one gives each solute 12 explicit outer waters, beyond any that are bound to its centre. The other has no outer waters. The continuum has no hydrogen bonds, and hydrates small or highly charged ions too weakly, so without outer waters a reaction that neutralises charge is often too favourable by many powers of ten.", "structures": "The learned potential OrbMol-v2, with a cheap continuum and corrections from DFT, searched the number of bound waters, the donors, the protons' places, the shape and the conformation. The lowest forms were then relaxed in B3LYP-D4 by PySCF, in C-PCM water with SMD's radii, with def2-SVP on H to F, def2-TZVP on heavier atoms (less the main groups' f functions), and diffuse functions on N, chalcogens and halogens. They were ranked by their free energy in ωB97M-V, the main method, less 8 kJ/mol for each bound water, which is our estimate of its gain from outer waters. The lowest was given outer waters, as were any close second and any likely form with one or two more bound waters, which may last only among outer ones. The lowest of those was then taken, by that method and the potential's vibrations, or by DFT's own where those were in doubt. It's used in every method. The model with no outer waters uses the form from which that cluster was begun, which needn't be its own lowest. Except under its clusters, a species is described below as it is with no outer waters.", "outer_waters": "The learned potential searched about 250 arrangements of the outer waters on that form, and B3LYP-D4 relaxed the whole of the likeliest cluster in which the solute keeps its protons and ligands. Its vibrations are from one-sided differences of DFT's forces, less the potential's estimate of their anharmonic error. A solute X has the chemical potential of X(H₂O)₁₂, less that of (H₂O)₁₂ at a twelfth of the liquid's concentration. One minimum so stands for the liquid's many arrangements. Bound waters may come off as it relaxes, which leaves more than 12 outer ones, and those further ones are subtracted at water's own chemical potential. The solute's conformation isn't searched again among the waters, so it may keep an inner hydrogen bond that they would really open. A free ligand, or an ion with only water's ligands, usually has the mean of two or three independent searches. Any CCSD(T) value with outer waters is ωB97M-V's, plus what CCSD(T) changes in the reaction without them, in which each proton is for this counted as H₃O⁺ less H₂O. There is none if a species has another form among the waters.", "free_energies": "All methods share the terms for nuclear motion: a rigid rotor with B3LYP-D4's unscaled harmonic vibrations, from differences of its forces, with Grimme's free-rotor entropy for modes under about 100 cm⁻¹. Small imaginary wavenumbers, which waters' nearly free turns often give, count as real. The terms include the spin's multiplicity and the symmetry number, which for a complex and its clusters is that of its donors on the nearest ideal polyhedron, halved if it's chiral and its ligand isn't. A linear complex has the whole molecule's, if that is larger. Other forms, conformers and orbital degeneracy aren't counted. Solutes are at 1 mol/L, and water is the pure liquid.", "energies": "Final energies are single points by PySCF, in the def2-TZVPD basis with density fitting, in SMD's continuum of water at 25 °C, with SMD18's radii for Br and I and at least 2 Å for each metal. Elements past Kr have def2's scalar-relativistic core potentials, and there is no other relativity, no spin–orbit coupling and no counterpoise correction. The second continuum is C-PCM, with 1.2 times the van der Waals radii (1.32 Å for H, and at least 2.4 Å for metals) and no surface tensions. The values in a vacuum are on the same structures. There most ions with two or more negative charges don't bind their last electrons, which only the basis holds in. CCSD(T) is a composite estimate of its basis limit in a vacuum, with ωB97M-V's solvation energy added: Hartree–Fock in quadruple zeta, MP2's correlation extrapolated from triple and quadruple zeta (both by PySCF), and Psi4's DLPNO-CCSD(T) less its local MP2 in triple zeta, with its normal cut-offs, but for a tight one on pairs and looser ones on triples. The bases are jun-cc-pV(n+d)Z for H, B to F and Al to Cl, cc-pwCVnZ for the d block, and aug-cc-pwCVnZ less its highest diffuse shell for the heavier p block, with core potentials from Cu on. The d block's outer cores and the heavier p block's d shells are correlated, and other cores are frozen. On 14 small reactions of ours, the local approximation was 0.014 eV (0.6% of their mean size) from canonical CCSD(T) on average, and at most 0.04 eV (3%), and bound every complex a little too weakly. ωB97M-V was repeated in def2-QZVPPD, as a check of the basis. Psi4 repeated ωB97M-V as a second code, with PCMSolver's IEF-PCM on the same spheres, in the median of five tilings. It began from PySCF's orbitals in a small basis, and took from PySCF SMD's surface tensions and any core potentials' integrals.", "water": "With outer waters, a water molecule's chemical potential is the step from (H₂O)₁₂ to (H₂O)₁₃, by the means of about 16 searches of each. Without them, it's that of one molecule in the continuum, at 55.34 mol/L.", "properties": "Charges, spins and Wiberg's bond orders are of ωB97M-V's orbitals in SMD, in intrinsic atomic orbitals that are built on the free atoms' Hartree–Fock orbitals. The frontier levels are that calculation's too, where the lowest empty one is often a diffuse state, and the dipole is about the centre of mass.", "tests": "Of 464 species that were searched again with twice the starts, 13 came out over 14 kJ/mol lower with outer waters, which is 2.5 powers of ten in a constant, and 13 as much higher. The largest fall was 25 kJ/mol. Of 925 searches of outer waters on ions that had several, 1 ended over 25 kJ/mol above their middle one, or the lower of two. Such a stray is left out, but wouldn't be noticed in a complex with a ligand, which nearly always has only one. In 189 reactions with no outer waters, ωB97M-V/def2-QZVPPD was 2.9 kJ/mol from the main method on average (4.2% of their free energies' mean size). In 189 reactions with no outer waters, ωB97M-V by Psi4 was 0.9 kJ/mol from the main method on average (1.3% of their free energies' mean size).", "runs": "The runs below include those on rival forms, whose warnings needn't apply to the forms that are used."}, "results": [{"model": "with 12 outer waters", "equation": "[BiF₂(H₂O)₅]⁺ + F⁻ ⇌ [BiF₃(H₂O)₄] + H₂O", "known_error": "Against 553 binding constants that were measured, or follow from measured constants, ωB97M-V's values with 12 outer waters were 2.5 powers of ten off on average (50% of their mean size), with a mean error of +1.8. The other methods' average misses were: PBE0-D3(BJ) 3.3, r²SCAN-D4 2.9, CCSD(T) 2.5 (on 131). Between like-charged cases that differ only in the ion or the ligand, the 2741 changes were off by 67% of their measured mean size, and 92% of the 1754 of a power of ten or more had the right sign. Within one oxidation state, the 2708 changes were off by 67% of their measured mean size, and 92% of the 1736 of a power of ten or more had the right sign. The check of ωB97M-V, whose marks were 2 powers of ten, 50% and 85%, was missed. For the 270 with a ligand that we class, like this one, as binding by one donor, the mean error was +0.3, with a standard deviation of 1.9. For the 47 with this case's charges, the mean error was +0.0, with a standard deviation of 2.1. For the 3 with this ion, the mean error was +3.4. For the 44 with this ligand, the mean error was +0.1, with a standard deviation of 1.5.", "scatter": "Independent searches of one solute's outer waters scatter by about 6 kJ/mol, which here is a standard deviation of about 1.5 in the value.", "log₁₀ K of binding": {"ωB97M-V": 3.0, "PBE0-D3(BJ)": 1.9, "r²SCAN-D4": 2.3}, "agreement": "The 3 methods agree in sign, and span 1.1, or 37% of ωB97M-V's value. They share the structures and the model of the water, whose errors aren't in that spread."}, {"model": "with no outer waters", "equation": "[BiF₂(H₂O)₅]⁺ + F⁻ ⇌ [BiF₃(H₂O)₂] + 3 H₂O", "known_error": "Against 553 binding constants that were measured, or follow from measured constants, ωB97M-V's values with no outer waters were 9.3 powers of ten off on average (185% of their mean size), with a mean error of +9.3. The other methods' average misses were: PBE0-D3(BJ) 10.0, r²SCAN-D4 10.1, LC-ωPBE-D3(BJ) 10.4, CCSD(T) 9.1 (on 188). Between like-charged cases that differ only in the ion or the ligand, the 2741 changes were off by 121% of their measured mean size, and 93% of the 1754 of a power of ten or more had the right sign. Within one oxidation state, the 2708 changes were off by 120% of their measured mean size, and 93% of the 1736 of a power of ten or more had the right sign. The check of ωB97M-V, whose marks were 2 powers of ten, 50% and 85%, was missed. For the 270 with a ligand that we class, like this one, as binding by one donor, the mean error was +6.9, with a standard deviation of 5.1. For the 47 with this case's charges, the mean error was +7.4, with a standard deviation of 4.2. For the 3 with this ion, the mean error was +9.9. For the 44 with this ligand, the mean error was +14.4, with a standard deviation of 3.7.", "log₁₀ K of binding": {"ωB97M-V": 20.0, "PBE0-D3(BJ)": 20.1, "r²SCAN-D4": 20.3, "LC-ωPBE-D3(BJ)": 20.6, "CCSD(T)": 22.2}, "agreement": "The 5 methods agree in sign, and span 2.2, or 11% of ωB97M-V's value. They share the structures and the model of the water, whose errors aren't in that spread.", "in_another_continuum": {"ωB97M-V in C-PCM": 19.9}, "repeats": {"ωB97M-V": 20.01, "ωB97M-V/def2-QZVPPD": 20.49, "ωB97M-V by Psi4": 20.11}}], "free_energy's_parts_kJ_per_mol": {"ωB97M-V energy in a vacuum": -568.3, "ωB97M-V SMD solvation": 501.6, "B3LYP-D4 nuclear motion, with spin and symmetry": -47.4, "total with no outer waters": -114.2, "ωB97M-V change to the model with outer waters": 96.9, "total with 12 outer waters": -17.3}, "species": [{"species": "[BiF₂(H₂O)₅]⁺", "spin": "singlet", "coordination_number": 7, "shape": "distorted pentagonal bipyramidal", "opposite_each_other": ["F and H₂O", "H₂O and H₂O"], "bonds_to_the_centre": [{"donor": "F", "B3LYP-D4_lengths_Å": [2.136, 2.153], "ωB97M-V_bond_orders": [0.49, 0.46]}, {"donor": "H₂O", "B3LYP-D4_lengths_Å": [2.484, 2.516, 2.698, 2.699, 2.721], "ωB97M-V_bond_orders": [0.25, 0.23, 0.15, 0.14, 0.14]}], "ωB97M-V_charges_e": {"Bi": 1.86, "F, on average": -0.7, "H₂O, on average": 0.11}, "most_positive_proton": {"on": "O", "ωB97M-V_charge_e": 0.434, "B3LYP-D4_bond_length_Å": 0.972}, "ωB97M-V_levels_eV": {"highest filled": -10.768, "lowest empty": 0.582}, "ωB97M-V_dipole_D": 13.57, "ωB97M-V_SMD_solvation_energy_kJ_per_mol": -405.8, "CCSD_T1_diagnostic": 0.0136, "B3LYP-D4_zero_point_energy_kJ_per_mol": 316.6, "symmetry_number": 1, "searched": {"relaxations by the learned potential": 264, "constitutions ranked by DFT": 19, "forms that DFT began to relax": 8}, "other_forms": [{"form": "[BiF₂(H₂O)₄]⁺", "spin": "singlet", "shape": "octahedral", "donors": {"F": 2, "H₂O": 4}, "free_energy_above_it_with_no_outer_waters_kJ_per_mol": {"ωB97M-V": 0.6, "PBE0-D3(BJ)": -0.8, "r²SCAN-D4": 3.0, "LC-ωPBE-D3(BJ)": -2.8}}, {"form": "[BiF₂(H₂O)₃]⁺", "spin": "singlet", "shape": "square pyramidal", "donors": {"F": 2, "H₂O": 3}, "free_energy_above_it_with_no_outer_waters_kJ_per_mol": {"ωB97M-V": -3.2, "PBE0-D3(BJ)": -3.9, "r²SCAN-D4": 0.9, "LC-ωPBE-D3(BJ)": -8.7}}], "forms_compared_with_outer_waters": {"about": "Each is from its own search, and as DFT left it. Their free energies are by ωB97M-V and the learned potential's vibrations, and are unsure by about 10 kJ/mol. ", "forms": [{"form": "[BiF₂(H₂O)₅]⁺", "spin": "singlet", "shape": "pentagonal bipyramidal", "donors": {"F": 2, "H₂O": 5}, "free_energy_kJ_per_mol": 0}, {"form": "[BiF₂(H₂O)₆]⁺", "spin": "singlet", "shape": "square antiprismatic", "donors": {"F": 2, "H₂O": 6}, "free_energy_kJ_per_mol": 4}, {"form": "[BiF₂(H₂O)₃]⁺", "spin": "singlet", "shape": "square pyramidal", "donors": {"F": 2, "H₂O": 3}, "free_energy_kJ_per_mol": 21}]}, "its_clusters_with_outer_waters": [{"hydrogen_bonds_given_to_the_outer_waters": 10, "hydrogen_bonds_taken_from_them": 6, "ωB97M-V_charge_on_them_e": 0.32, "B3LYP-D4_bonds_to_the_centre_Å": {"F": [2.197, 2.203], "H₂O": [2.456, 2.509, 2.595, 2.699, 2.72]}, "ωB97M-V_chemical_potential_less_that_with_no_outer_waters_kJ_per_mol": -6.4}]}, {"species": "F⁻", "spin": "singlet", "ωB97M-V_most_negative_donor's_charge_e": -1.0, "ωB97M-V_levels_eV": {"highest filled": -10.196, "lowest empty": 3.901}, "ωB97M-V_dipole_D": 0.0, "ωB97M-V_SMD_solvation_energy_kJ_per_mol": -358.7, "CCSD_T1_diagnostic": 0.0207, "B3LYP-D4_zero_point_energy_kJ_per_mol": 0.0, "symmetry_number": 1, "its_clusters_with_outer_waters": [{"hydrogen_bonds_given_to_the_outer_waters": 0, "hydrogen_bonds_taken_from_them": 5, "ωB97M-V_charge_on_them_e": -0.36, "ωB97M-V_chemical_potential_less_that_with_no_outer_waters_kJ_per_mol": -73.5}, {"hydrogen_bonds_given_to_the_outer_waters": 0, "hydrogen_bonds_taken_from_them": 4, "ωB97M-V_charge_on_them_e": -0.35, "ωB97M-V_chemical_potential_less_that_with_no_outer_waters_kJ_per_mol": -68.4}, {"hydrogen_bonds_given_to_the_outer_waters": 0, "hydrogen_bonds_taken_from_them": 4, "ωB97M-V_charge_on_them_e": -0.33, "ωB97M-V_chemical_potential_less_that_with_no_outer_waters_kJ_per_mol": -70.5}]}, {"species": "[BiF₃(H₂O)₂]", "spin": "singlet", "coordination_number": 5, "shape": "distorted square pyramidal", "opposite_each_other": ["F and H₂O", "F and H₂O"], "bonds_to_the_centre": [{"donor": "F", "B3LYP-D4_lengths_Å": [2.105, 2.143, 2.145], "ωB97M-V_bond_orders": [0.52, 0.47, 0.47]}, {"donor": "H₂O", "B3LYP-D4_lengths_Å": [2.624, 2.628], "ωB97M-V_bond_orders": [0.17, 0.17]}], "ωB97M-V_charges_e": {"Bi": 1.9, "F, on average": -0.7, "H₂O, on average": 0.1}, "most_positive_proton": {"on": "O", "ωB97M-V_charge_e": 0.427, "B3LYP-D4_bond_length_Å": 0.972}, "ωB97M-V_levels_eV": {"highest filled": -10.998, "lowest empty": 0.821}, "ωB97M-V_dipole_D": 11.6, "ωB97M-V_SMD_solvation_energy_kJ_per_mol": -170.5, "CCSD_T1_diagnostic": 0.0156, "B3LYP-D4_zero_point_energy_kJ_per_mol": 134.4, "symmetry_number": 1, "searched": {"relaxations by the learned potential": 352, "constitutions ranked by DFT": 20, "forms that DFT began to relax": 10}, "other_forms": [{"form": "[BiF₃(H₂O)]", "spin": "singlet", "shape": "seesaw", "donors": {"F": 3, "H₂O": 1}, "free_energy_above_it_with_no_outer_waters_kJ_per_mol": {"ωB97M-V": -1.8, "PBE0-D3(BJ)": -2.5, "r²SCAN-D4": 0.2, "LC-ωPBE-D3(BJ)": -4.6}}, {"form": "[BiF₃]", "spin": "singlet", "shape": "trigonal pyramidal", "donors": {"F": 3}, "free_energy_above_it_with_no_outer_waters_kJ_per_mol": {"ωB97M-V": 0.2, "PBE0-D3(BJ)": -1.2, "r²SCAN-D4": 5.0, "LC-ωPBE-D3(BJ)": -5.5}}], "B3LYP-D4_harmonic_wavenumbers_cm⁻¹": "37 67 74 77 82 98 151 161 168 185 196 345 366 407 421 430 452 468 1570 1572 3745 3747 3824 3825", "B3LYP-D4_atoms_Å": "Bi 0.000 0.000 0.000; F 0.418 2.101 0.040; F -0.798 0.234 1.934; F 1.900 -0.296 0.951; O -2.495 0.684 -0.461; O -0.557 -2.460 0.725; H -2.787 1.440 0.076; H -2.626 0.966 -1.382; H -0.302 -2.644 1.644; H -0.067 -3.110 0.194", "forms_compared_with_outer_waters": {"about": "Each is from its own search, and as DFT left it. Their free energies are by ωB97M-V and the learned potential's vibrations, and are unsure by about 10 kJ/mol. ", "forms": [{"form": "[BiF₃(H₂O)₄]", "spin": "singlet", "shape": "capped trigonal prismatic", "donors": {"F": 3, "H₂O": 4}, "free_energy_kJ_per_mol": 0}, {"form": "[BiF₃(H₂O)₃]", "spin": "singlet", "shape": "octahedral", "donors": {"F": 3, "H₂O": 3}, "free_energy_kJ_per_mol": 10}, {"form": "[BiF₃(H₂O)₂]", "spin": "singlet", "shape": "square pyramidal", "donors": {"F": 3, "H₂O": 2}, "free_energy_kJ_per_mol": 13}]}, "its_clusters_with_outer_waters": [{"its_form_in_this_cluster": {"form": "[BiF₃(H₂O)₄]", "spin": "singlet", "shape": "capped trigonal prismatic", "donors": {"F": 3, "H₂O": 4}}, "hydrogen_bonds_given_to_the_outer_waters": 8, "hydrogen_bonds_taken_from_them": 8, "ωB97M-V_charge_on_them_e": 0.01, "B3LYP-D4_bonds_to_the_centre_Å": {"F": [2.229, 2.25, 2.25], "H₂O": [2.562, 2.598, 2.67, 2.671]}, "ωB97M-V_chemical_potential_less_that_with_no_outer_waters_kJ_per_mol": -7.4}], "the_first_cluster's_B3LYP-D4_atoms_Å": "Bi 0.000 0.000 0.000; F 0.932 2.025 0.311; F 0.054 -0.030 2.249; F 2.151 -0.586 0.031; O -1.992 1.607 0.118; O -2.000 -1.648 0.647; H -2.315 1.526 1.048; H -2.670 1.242 -0.484; H -2.760 -1.275 1.163; H -2.370 -1.941 -0.218; O 0.094 -2.153 -1.577; H -0.846 -2.324 -1.813; H 0.405 -2.943 -1.054; O -0.280 0.896 -2.423; H 0.058 1.827 -2.435; H 0.312 0.353 -3.005; O 1.080 -2.298 3.310; H 1.819 -2.492 2.693; H 0.726 -1.437 2.992; O -2.234 1.282 2.828; H -2.029 2.178 3.193; H -1.372 0.811 2.769; O 2.928 -2.758 1.243; H 3.891 -2.844 1.288; H 2.742 -1.907 0.766; O -4.049 -0.594 2.109; H -4.303 -1.167 2.848; H -3.519 0.133 2.513; O -0.865 -3.792 1.982; H -0.203 -3.327 2.548; H -1.333 -3.055 1.523; O -2.980 0.462 -2.284; H -2.042 0.685 -2.496; H -3.517 0.872 -2.979; O 0.725 3.378 -1.969; H 0.833 3.029 -1.052; H 0.053 4.073 -1.900; O -1.443 3.751 3.703; H -1.917 4.466 3.252; H -0.552 3.717 3.270; O 0.948 -4.219 -0.062; H 0.272 -4.175 0.659; H 1.750 -3.830 0.353; O -2.642 -2.204 -1.953; H -2.898 -1.281 -2.203; H -3.287 -2.800 -2.360; O 1.232 -0.944 -3.724; H 0.948 -1.524 -2.975; H 2.184 -0.815 -3.601; O 1.014 3.439 2.564; H 1.496 4.252 2.349; H 0.988 2.923 1.722"}], "run_times": ["a search by a learned potential (OrbMol-v2, with a cheap continuum), with single points by B3LYP-D4 in C-PCM water in PySCF, 3 runs (3 to 16 atoms): 18 to 154 s each on 8 vCPUs (AMD EPYC).", "relaxation of the likeliest forms by B3LYP-D4 in C-PCM water, in PySCF, 4 runs (15 to 21 atoms): 164 to 385 s each on 8 vCPUs (AMD EPYC, Intel Xeon).", "a search by a learned potential (OrbMol-v2, with a cheap continuum), with single points and forces by B3LYP-D4 in C-PCM water in PySCF, 2 runs (19 to 21 atoms): 313 to 338 s each on 8 vCPUs (AMD EPYC).", "relaxation of the likeliest forms by B3LYP-D4 in C-PCM water, in PySCF (3 atoms): 17 s on 4 vCPUs (AMD EPYC).", "vibrations by B3LYP-D4 in C-PCM water, in PySCF, 5 runs (3 to 12 atoms): 5 to 278 s each on 4 vCPUs (AMD EPYC).", "def2-TZVPD single points in PySCF, in four functionals in SMD water, and in ωB97M-V also in C-PCM and a vacuum, 12 runs (1 to 21 atoms): 8 to 474 s each on 4 vCPUs (AMD EPYC, Intel Xeon).", "vibrations by B3LYP-D4 in C-PCM water, in PySCF, 2 runs (15 to 18 atoms): 155 to 387 s each on 16 vCPUs (AMD EPYC, Intel Xeon).", "a search for forms with more bound waters by a learned potential (OrbMol-v2, with a cheap continuum), with single points by B3LYP-D4 in C-PCM water in PySCF, 2 runs (16 to 21 atoms): 71 to 72 s each on 8 vCPUs (AMD EPYC, Intel Xeon).", "a search of outer waters by a learned potential (OrbMol-v2, with a cheap continuum), 9 runs (37 to 57 atoms): 409 to 1,183 s each on 32 vCPUs (AMD EPYC, Intel Xeon).", "relaxation with outer waters by B3LYP-D4 in C-PCM water, in PySCF, 9 runs (37 to 57 atoms): 219 to 1,226 s each on 16 vCPUs (AMD EPYC, Intel Xeon).", "def2-TZVPD single points in PySCF, in three functionals in SMD water, 5 runs (43 to 54 atoms): 527 to 1,280 s each on 16 vCPUs (AMD EPYC, Intel Xeon).", "def2-TZVPD single points in PySCF, in three functionals in SMD water (57 atoms): 796 s on 32 vCPUs (Intel Xeon).", "vibrations with outer waters by B3LYP-D4 in C-PCM water, in PySCF, 7 runs (37 to 54 atoms): 590 to 2,618 s each on 32 vCPUs (AMD EPYC, Intel Xeon).", "single point by B3LYP-D4 in C-PCM water, in PySCF (1 atoms): 10 s on 4 vCPUs (AMD EPYC).", "def2-TZVPD single points in PySCF, in three functionals in SMD water, 3 runs (37 atoms): 510 to 528 s each on 8 vCPUs (AMD EPYC).", "ωB97M-V/def2-QZVPPD single point in SMD water, in PySCF (18 atoms): 194 s on 8 vCPUs (AMD EPYC).", "ωB97M-V/def2-QZVPPD single point in SMD water, in PySCF, 3 runs (1 to 10 atoms): 3 to 94 s each on 4 vCPUs (AMD EPYC)."]}